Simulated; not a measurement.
{"formula": "Na3Sc2USe6", "space_group": "C2/m", "property": "magnetic ground state among collinear orders", "method": {"name": "r²SCAN", "program": "dft", "known_error": "On compounds of Ce, Yb and the actinides in our tests, it told rightly whether a magnet has a net moment or is an antiferromagnet in 29 of 41, and gave moments to 30 of 43 that have no magnetic order. Its competing phases and elements may have used any of our builds. Put on one zero, their energies agreed within 0.13 meV per atom in nine of ten, but about one magnetic run in fifty ended in another state."}, "notes": ["The moments are spins alone, and a site's is that within a sphere whose radius is about 0.4 of its atom's shortest bond.", "The values with spin–orbit coupling rest on a further run, with no atom moved and the spins started along c. All the others leave it out. A small change in an actinide's spin doesn't show that the coupling matters little.", "A partly filled 5f shell has several states in r²SCAN, and a calculation can end in one that is up to 0.1 eV per atom above the lowest, with another gap and another ranking of the magnetic orders.", "The moments on uranium are the spins alone, without the orbital moment, which opposes the spin and is usually as large or larger. The real moments on uranium, and their order, may be quite different, or they may vanish.", "r²SCAN puts the filled 5f levels of uranium too high and the empty ones too low, so the real gap may be much wider than r²SCAN's.", "With spin–orbit coupling a gap in r²SCAN is usually too narrow, so it needn't be nearer the real one than the gap without."], "caution": "Some of these results are doubtful; see the notes after them.", "structure": {"cell": {"a": 6.998, "b": 12.131, "c": 7.301, "beta": 108.75}, "sites": [["Na", "2a", 0, 0, 0], ["Na", "4g", 0, 0.3365, 0], ["Sc", "4h", 0, 0.1673, 0.5], ["U", "2d", 0, 0.5, 0.5], ["Se", "4i", 0.2237, 0, 0.7256], ["Se", "8j", 0.2513, 0.3241, 0.725]], "relaxed_in": "r²SCAN", "starting_structure": "a calculated one from the Alexandria database"}, "values": {"magnetic_order": "ferromagnetic", "kind_of_order_is_decided_in_this_method": true, "net_moment_μB_per_formula_unit": 3.0, "magnetisation_T": 0.12, "site_moments_μB": {"Sc": 0.06, "U": 2.61}, "with_spin_orbit": {"sizes_of_spin_moments_μB": {"U": 2.45}, "net_spin_moment_μB_per_formula_unit": 2.87}, "without_it_on_the_same_k_points": {"sizes_of_spin_moments_μB": {"U": 2.61}, "net_spin_moment_μB_per_formula_unit": 3.0}, "list_of_orders": [{"order": "spins opposed in 2/3 of the U–U pairs at 7.00 Å and none at 7.30 Å", "energy_meV_per_magnetic_atom": -8.4}, {"order": "spins opposed in none of the U–U pairs at 7.00 Å and all at 7.30 Å", "energy_meV_per_magnetic_atom": -0.6}, {"order": "parallel spins", "energy_meV_per_magnetic_atom": 0}, {"order": "spins opposed in 2/3 of the U–U pairs at 7.00 Å and all at 7.30 Å", "energy_meV_per_magnetic_atom": 0.1}]}, "ground_state": {"method": "r²SCAN", "program": "dft", "energy_above_hull_meV_per_atom": 13}, "notes_on_the_results": {"notes": ["By their coarse meshes of k-points, the list's energies can be several meV off.", "This is the lowest state found from seven collinear starts. The list's distances and energies, per U, are from rougher runs with fewer k-points, on the structure relaxed from parallel spins. With the full k-points, and relaxed only where that promised a gain, the best other state lies 2.1 meV per U higher. The list leaves out further states, from +12.7 up."]}}